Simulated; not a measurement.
{"formula": "BiSb3Te6", "space_group": "Cm", "property": "relaxed structure and formation energy", "method": {"name": "r²SCAN+rVV10", "program": "dft", "known_error": "On layered crystals in our tests, it missed measured formation enthalpies by 0.08 eV per atom and volumes by 1.9% on average. Its competing phases and elements may have used any of our builds. Put on one zero, their energies agreed within 0.13 meV per atom in nine of ten, but about one magnetic run in fifty ended in another state."}, "notes": ["A learned potential took the relaxation's first steps, and DFT finished it. No distortion of lower symmetry was looked for, except any that an order of spins or orbitals brings, so the crystal may be unstable against one.", "The values with spin–orbit coupling rest on a further run, with no atom moved. All the others leave it out. In our tests on four compounds of Pb, formation energies lay 0.12 eV per atom below measured enthalpies on average without the coupling, and 0.03 below with it.", "Without spin–orbit coupling, which lowers free atoms of Tl, Pb, Bi and Po, the cohesive energy is too high.", "A label such as Sb1 counts that element's sites, in the structure's order.", "The formation energy is relative to rhombohedral Bi, rhombohedral Sb and trigonal Te.", "Its two gaps alone don't show whether spin–orbit coupling has inverted the bands.", "Without spin–orbit coupling, the gap in r²SCAN+rVV10 of a compound of Pb, Bi or Po can be far wider than the real one, as it is in PbTe and Bi₂Te₃.", "With spin–orbit coupling a gap in r²SCAN+rVV10 is usually too narrow, unless the bands are inverted, so it needn't be nearer the real one than the gap without."], "caution": "Some of these results are doubtful; see the notes after them.", "structure": {"cell": {"a": 20.88, "b": 4.313, "c": 7.473, "beta": 96.87}, "sites": [["Bi", "2a", 0, 0, 0], ["Sb", "2a", 0.1931, 0, 0.3981], ["Sb", "2a", 0.4961, 0, 0.5022], ["Sb", "2a", 0.6881, 0, 0.8981], ["Te", "2a", 0.095, 0, 0.6962], ["Te", "2a", 0.2715, 0, 0.0896], ["Te", "2a", 0.4147, 0, 0.7988], ["Te", "2a", 0.5965, 0, 0.2028], ["Te", "2a", 0.7718, 0, 0.5937], ["Te", "2a", 0.9153, 0, 0.3132]], "relaxed_in": "r²SCAN+rVV10", "before_relaxation": {"source": "a calculated one from the Alexandria database", "space_group": "Cm", "cell": {"a": 21.087, "b": 4.359, "c": 7.564, "beta": 96.85}, "sites": [["Bi", "2a", 0, 0, 0], ["Sb", "2a", 0.1922, 0, 0.3975], ["Sb", "2a", 0.4979, 0, 0.5022], ["Sb", "2a", 0.6884, 0, 0.8973], ["Te", "2a", 0.0954, 0, 0.6962], ["Te", "2a", 0.271, 0, 0.0896], ["Te", "2a", 0.4156, 0, 0.7978], ["Te", "2a", 0.5967, 0, 0.2023], ["Te", "2a", 0.7714, 0, 0.5931], ["Te", "2a", 0.9166, 0, 0.3141]]}}, "values": {"formation_energy_eV_per_atom": -0.167, "energy_above_hull_meV_per_atom": 1, "cohesive_energy_eV_per_atom": 2.76, "band_gap_eV": 0.37, "gap_is_direct": true, "least_direct_gap_eV": 0.37, "density_g_per_cm3": 6.66, "volume_Å3_per_atom": 33.41, "magnetic_order": "none", "formation_energy_with_spin_orbit_eV_per_atom": -0.141, "band_gap_with_spin_orbit_eV": 0.08, "least_direct_gap_with_spin_orbit_eV": 0.15, "dimensions_of_bonding": 2, "is_polar": true, "nearest_neighbours_Å": {"Sb–Te": 2.95, "Bi–Te": 3.07}, "neighbours": {"Bi": "6 Te at 3.07 to 3.21 Å [BiTe₆ octahedron, angles 85 to 93°]", "Sb1, Sb2 and Sb3": "6 Te at 2.95 to 3.24 Å [SbTe₆ octahedron, angles 83 to 93°]", "Te1": "5 Sb (2 at 3.16, 1 at 3.20 and 2 at 3.21 Å) and 1 Bi at 3.19 Å", "Te2 and Te5": "3 Sb at 2.98 to 3.03 Å", "Te3": "1 Sb at 2.95 Å and 2 Bi at 3.07 Å", "Te4": "4 Sb (1 at 3.14, 2 at 3.19 and 1 at 3.24 Å) and 2 Bi at 3.21 Å", "Te6": "2 Sb at 2.99 Å and 1 Bi at 3.10 Å"}, "lowest_mixture_of_other_formulas": [{"formula": "Sb2Te3", "space_group": "R-3m", "share_of_atoms": 0.75, "formation_energy_eV_per_atom": -0.134, "structure_is_from": "the Materials Project"}, {"formula": "Bi2Te3", "space_group": "R-3m", "share_of_atoms": 0.25, "formation_energy_eV_per_atom": -0.271, "structure_is_from": "the Materials Project"}], "energy_above_that_mixture_meV_per_atom": 1}, "measured": ["Measured on Bi(SbTe2)3 (alloy, R-3m): band gap 0.17 eV (FTIR absorption edge)."], "notes_on_the_results": {"notes": ["The hull is built from a list of measured and predicted phases of these elements, in the same method. Most of those were relaxed by a learned potential and then loosely by DFT, which in a few left the potential's cell as it was. Where a further search of such a phase's structure and magnetic order ended lower and lowers the hull, that result counts.", "With a gap as narrow as this crystal's, r²SCAN+rVV10 can put the wrong valley lowest, as it does in Ge.", "Through its 6 Te, Bi shares edges with 2 Bi and 7 Sb, and corners with 3 Sb. Through its 6 Te, Sb1 shares edges with 1 Bi and 8 Sb, and corners with 3 Bi. Through its 6 Te, Sb2 shares edges with 4 Bi and 5 Sb, and corners with 3 Sb (Sb–Te–Sb 177 to 178°). Through its 6 Te, Sb3 shares edges with 2 Bi and 7 Sb, and corners with 3 Sb (Sb–Te–Sb 177 to 178°).", "The strongest bonds, judged by their lengths, form layers, and the shortest contact between those is Te–Te at 3.85 Å.", "Another structure of this formula, one from the Materials Project in space group R3m, lies 3 meV per atom above the crystal, which counts as a tie, and its volume is about 2% larger.", "No moments survive from a start with parallel spins.", "The band gap is direct, at Γ."]}, "run_times": {"relaxation_and_ground_state": ["The learned potential PET-MAD, first guess at the structure, which DFT may not use (10 atoms): 11 s on 4 vCPUs (Intel Xeon).", "r²SCAN+rVV10 single point, 4 runs (10 atoms, 36 k-points): from 9 s (light settings) to 21 s (spin-polarised) on 4 vCPUs (AMD EPYC), summing to 59 s.", "r²SCAN+rVV10 relaxation, 2 runs (10 atoms): 17 s (60 k-points, 9 steps) and 18 s (135 k-points, 5 steps) on 16 vCPUs (AMD EPYC).", "r²SCAN+rVV10 single point with band energies, 2 runs (10 atoms, 80 k-points): 9 s (bands at 15 k-points) and 20 s (bands at 130 k-points) on 16 vCPUs (AMD EPYC).", "r²SCAN+rVV10 single point with band energies (10 atoms, 80 k-points, bands at 5 k-points): 17 s on 4 vCPUs (AMD EPYC).", "r²SCAN+rVV10+SOC single point with band energies, 2 runs (10 atoms, 36 k-points): 21 s (bands at 11 k-points) and 69 s (with a search for the band edges over many further k-points) on 16 vCPUs (AMD EPYC).", "Together these used 47 vCPU-minutes."]}}